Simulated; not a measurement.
{"material": "P-6m2 MoP(10-10) on C2 Ni₅Ge₃(100)", "family": "joints between two conductors", "design": {"substrate": "Ni5Ge3", "film": "MoP", "fit": 1}, "method": "One abrupt interface between two stoichiometric slabs in vacuum, at 0 K, with the film strained to the substrate. Indices are on the axes of each space group's standard setting. Each crystal was relaxed beforehand in r²SCAN+rVV10 in VASP. The learned potential PET-MAD ranked its faces and endings, and with D3 chose the arrangement, and but for magnetic metals and some other magnets set the film's thinning and inner displacements and each slab's far face, which DFT holds as they are. r²SCAN+rVV10 in our DFT code (PAW, 480 eV, dipole correction) relaxed up to 6 Å on each side of the interface, and the same atoms of each slab alone, for up to three pairs of endings. The values are those of the pair with the highest work of separation less the cost of its two cuts, which is the potential's less what the bare slabs gain in DFT.", "check_against_measurements": {"summary": "The works were compared with published values for 30 pairs. The 6 pairs of solid elements, whose values rest on estimated surface energies, were 0.27 J/m² off (root mean square), but the 24 of a metal on a carbide, nitride or boride, mostly measured as liquid drops and then raised by 28% (the median by which the solid metals' calculated surface energies exceed their liquids' measured surface tensions), were 1.3 J/m² too high on average, and their differences hardly beat predicting none (1.15 against 1.26 J/m²). The work functions of 41 faces, nearly all of elements, were 0.31 eV off, and 0.11 eV too low on average. Works between other compounds, and the distance, are unchecked. About a fifth of the library was added after this comparison: most of its magnets, ordered alloys and semimetals, every crystal of over 24 atoms, and those with Pr, Nd or a noble gas.", "properties": {"work of separation": {"bar": "missed, with an error in a change of 1.18 J/m², against a bar of 0.45 and 1.44 for predicting no change", "least_change_taken_as_resolved": "1.45 J/m²"}, "contact potential": {"bar": "missed, with an error in a change of 0.41 eV, against a bar of 0.30 and 0.82 for predicting no change", "least_change_taken_as_resolved": "0.45 eV"}}}, "warnings": ["Nothing tests whether the two crystals would react, or whether this interface could be grown. Other faces, endings or oxygen contents can give very different values."], "substrate": {"formula": "Ni5Ge3", "space_group": "C2", "lattice_lengths_A": [10.693, 6.659, 6.286], "face": "(100)", "cells_in_the_ending": 1, "outer_planes_before_relaxing": "Ni₂, Ni₂Ge₂ at 0.8 Å, Ni₂ at 1.6 Å, Ni₂Ge₂ at 2.4 Å", "bare_work_function_eV": 4.83}, "film": {"formula": "MoP", "space_group": "P-6m2", "lattice_lengths_A": [3.229, 3.229, 3.18], "face": "(10-10)", "cells_in_the_ending": 1, "outer_planes_before_relaxing": "P, Mo at 0.9 Å, P at 2.8 Å", "note": "The lattice lengths are the unstrained crystal's, and the bare levels the strained film's.", "bare_work_function_eV": 5.43}, "fit": "4 cells of MoP(10-10) on 1 of Ni₅Ge₃(100), with [0001] along [001], in 41.9 Å² and 88 atoms; the film is strained by +3.1% and −1.2% in the plane and −0.2% along its normal", "values": {"work_of_separation_J_per_m2": 3.26, "shortest_distance_across_A": 2.14, "contact_potential_eV": 0.6}, "standard_errors": {}, "definitions": {"work_of_separation_J_per_m2": "The energy to part the interface into two relaxed slabs, with the film still strained.", "shortest_distance_across_A": "The shortest distance between an atom of the substrate and one of the film.", "contact_potential_eV": "The film's work function less the substrate's, on the bare faces that join."}, "search": ["the learned potential PET-MAD, with D3's dispersion, relaxed 30 placings of 3 pairs of endings, and has a work of separation of 3.71 J/m² for this one", "Ni₅Ge₃ ends, before relaxing and in one cell of its face, in Ni₂, Ni₂Ge₂ at 0.8 Å, Ni₂ at 1.6 Å, Ni₂Ge₂ at 2.4 Å", "MoP ends, before relaxing and in one cell of its face, in P, Mo at 0.9 Å, P at 2.8 Å"], "other_endings": ["in the same DFT with Ni₅Ge₃ ending in Ge, Ni₂ at 0.7 Å, Ni₂Ge₂ at 1.5 Å, Ni₂ at 2.3 Å, which ranks 0.68 J/m² behind: contact potential +0.57 eV and work of separation 2.52 J/m² (its joined cell's furthest atom, of Ni, moved 0.91 Å)", "in the same DFT with Ni₅Ge₃ ending in Ge₂, Ni₂ at 0.7 Å, Ni₂Ge₂ at 1.5 Å, Ni₂ at 2.3 Å, which ranks 1.08 J/m² behind: contact potential +0.52 eV and work of separation 2.15 J/m² (its joined cell's furthest atom, of Ge, moved 0.23 Å)"], "bonding": "shortest distance across 2.14 Å (P–Ni, the film's atom first); contacts within 1.17 times their covalent radii and 0.7 Å of both atoms' shortest: P–Ni 23.9 per nm² at 2.14–2.68 Å, P–Ge 4.8 per nm² at 2.55–2.56 Å, Mo–Ni 9.6 per nm² at 2.77–2.91 Å", "structure": {"cell_A": [[6.286, 0.0, 0.0], [0.0, 6.658, 0.0], [0.0, 0.0, 40.32]], "symbols": "Ge Ge Ni Ni Ge Ge Ni Ni Ni Ni Ni Ni Ge Ge Ni Ni Ge Ge Ni Ni Ge Ge Ni Ni Ni Ni Ni Ni Ge Ge Ni Ni Ge Ge Ni Ni Ge Ge Ni Ni Ni Ni Ni Ni Ge Ge Ni Ni Mo P Mo P Mo P Mo P Mo P Mo P Mo P Mo P Mo P Mo P Mo P Mo P Mo P Mo P Mo P Mo P Mo P Mo P Mo P Mo P", "substrate_atoms": 48, "positions_from_the_learned_potential_A": [[4.28, 2.2, 7.22], [1.15, 0.96, 7.22], [2.17, 3.14, 7.82], [5.32, 0.03, 7.81], [3.4, 5.17, 8.16], [0.26, 4.66, 8.18], [3.06, 0.77, 8.6], [6.2, 2.39, 8.59], [3.98, 3.11, 9.53], [0.83, 0.06, 9.53], [5.05, 5.37, 9.97], [1.95, 4.48, 9.98], [4.99, 1.08, 10.18], [1.84, 2.1, 10.19], [6.04, 3.2, 10.95], [2.88, 0.0, 10.97], [0.79, 5.6, 11.65], [3.93, 4.22, 11.66], [4.98, 6.64, 12.3], [1.83, 3.22, 12.31], [6.02, 2.03, 13.0], [2.88, 1.15, 13.02], [5.9, 4.35, 13.21], [2.79, 5.49, 13.21], [0.6, 6.58, 13.91], [3.72, 3.25, 13.93], [1.53, 2.16, 14.63], [4.71, 1.02, 14.63], [1.46, 4.46, 14.81], [4.6, 5.38, 14.83], [2.54, 6.45, 15.49], [5.68, 3.4, 15.5], [3.56, 2.45, 16.17], [0.42, 0.71, 16.17], [1.49, 3.43, 16.94], [4.63, 6.41, 16.95], [2.56, 5.36, 17.77], [5.7, 4.48, 17.76], [2.4, 1.02, 17.54], [5.54, 2.15, 17.53], [3.24, 3.15, 18.73], [0.1, 0.03, 18.71], [4.29, 5.31, 19.49], [1.13, 4.53, 19.5], [4.3, 1.02, 19.09], [1.15, 2.16, 19.09], [5.35, 3.05, 19.87], [2.21, 0.13, 19.87], [5.25, 1.59, 33.1], [0.54, 3.25, 32.44], [5.25, 3.25, 30.52], [0.54, 4.92, 29.61], [5.25, 1.59, 27.74], [0.54, 3.25, 26.82], [5.26, 3.25, 24.95], [0.54, 4.92, 24.04], [5.23, 4.87, 22.19], [0.63, 3.24, 21.35], [5.25, 4.92, 33.1], [0.54, 6.58, 32.44], [5.25, 6.58, 30.52], [0.54, 1.59, 29.61], [5.25, 4.92, 27.74], [0.54, 6.58, 26.82], [5.25, 6.57, 24.96], [0.54, 1.58, 24.07], [5.25, 1.62, 22.24], [0.44, 6.57, 21.14], [2.11, 1.59, 33.1], [3.68, 3.25, 32.44], [2.11, 3.25, 30.52], [3.68, 4.92, 29.61], [2.11, 1.59, 27.74], [3.68, 3.25, 26.82], [2.11, 3.26, 24.96], [3.68, 4.91, 24.04], [2.09, 4.96, 22.19], [3.58, 3.26, 21.14], [2.11, 4.92, 33.1], [3.68, 6.58, 32.44], [2.11, 6.58, 30.52], [3.68, 1.59, 29.61], [2.11, 4.92, 27.74], [3.68, 6.58, 26.82], [2.11, 6.57, 24.95], [3.68, 1.59, 24.07], [2.11, 1.55, 22.24], [3.77, 6.59, 21.35]], "relaxed_positions_A": [[4.28, 2.2, 7.22], [1.15, 0.96, 7.22], [2.17, 3.14, 7.82], [5.32, 0.03, 7.81], [3.4, 5.17, 8.16], [0.26, 4.66, 8.18], [3.06, 0.77, 8.6], [6.2, 2.39, 8.59], [3.98, 3.11, 9.53], [0.83, 0.06, 9.53], [5.05, 5.37, 9.97], [1.95, 4.48, 9.98], [4.99, 1.08, 10.18], [1.84, 2.1, 10.19], [6.04, 3.2, 10.95], [2.88, 0.0, 10.97], [0.79, 5.6, 11.65], [3.93, 4.22, 11.66], [4.98, 6.64, 12.3], [1.83, 3.22, 12.31], [6.02, 2.03, 13.0], [2.88, 1.15, 13.02], [5.9, 4.35, 13.21], [2.79, 5.49, 13.21], [0.6, 6.58, 13.91], [3.72, 3.25, 13.93], [1.53, 2.16, 14.63], [4.71, 1.02, 14.63], [1.45, 4.47, 14.8], [4.59, 5.37, 14.82], [2.53, 6.45, 15.51], [5.67, 3.4, 15.52], [3.56, 2.42, 16.18], [0.41, 0.74, 16.17], [1.47, 3.41, 16.93], [4.61, 6.43, 16.94], [2.53, 5.35, 17.76], [5.68, 4.49, 17.76], [2.37, 1.02, 17.57], [5.53, 2.16, 17.56], [3.23, 3.16, 18.71], [0.09, 0.02, 18.7], [4.24, 5.31, 19.52], [1.08, 4.53, 19.53], [4.3, 1.02, 19.13], [1.16, 2.16, 19.14], [5.34, 3.06, 19.88], [2.2, 0.11, 19.88], [5.22, 1.58, 33.14], [0.51, 3.25, 32.47], [5.22, 3.25, 30.56], [0.51, 4.92, 29.65], [5.22, 1.59, 27.77], [0.51, 3.25, 26.85], [5.22, 3.25, 24.98], [0.51, 4.92, 24.08], [5.2, 4.87, 22.22], [0.59, 3.24, 21.37], [5.22, 4.91, 33.14], [0.51, 6.58, 32.47], [5.22, 6.58, 30.56], [0.51, 1.59, 29.65], [5.22, 4.92, 27.77], [0.51, 6.58, 26.85], [5.22, 6.57, 24.99], [0.51, 1.58, 24.1], [5.22, 1.63, 22.25], [0.43, 6.55, 21.13], [2.08, 1.58, 33.14], [3.65, 3.25, 32.47], [2.08, 3.25, 30.56], [3.65, 4.92, 29.65], [2.08, 1.59, 27.77], [3.65, 3.25, 26.85], [2.08, 3.26, 24.99], [3.65, 4.91, 24.08], [2.06, 4.96, 22.22], [3.57, 3.28, 21.13], [2.08, 4.91, 33.14], [3.65, 6.58, 32.47], [2.08, 6.58, 30.56], [3.65, 1.59, 29.65], [2.08, 4.92, 27.77], [3.65, 6.58, 26.85], [2.08, 6.58, 24.98], [3.65, 1.59, 24.1], [2.08, 1.54, 22.25], [3.73, 6.59, 21.37]], "largest_force_eV_per_A": 0.017}, "run_times": ["structure search with the learned potential PET-MAD and D3 (88 atoms): 194 s on 16 vCPUs (AMD EPYC).", "r²SCAN+rVV10 relaxation of a slab in our DFT code, 7 runs (40 to 88 atoms): 97 to 899 s each on 16 vCPUs (AMD EPYC, Intel Xeon).", "r²SCAN+rVV10 single point of a slab in our DFT code, 7 runs (40 to 88 atoms): 37 to 304 s each on 16 vCPUs (AMD EPYC, Intel Xeon)."]}